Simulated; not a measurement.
{"formula": "MgZn3S4", "space_group": "I-42m", "property": "point defect", "of": {"defect": "Zn on S's site"}, "method": {"name": "r²SCAN supercell at one k-point, searched from several starting structures in PBEsol, corrected for its size, and set against HSE06's band edges", "program": "VASP 6.6.1, with our DFT code for the band edges and the permittivity, and pydefect 0.10.1 for the correction"}, "notes": ["Charges from +2 to −4 were calculated, in a supercell of 48 atoms whose images lie 10.2 Å apart. There, at one mean-value k-point, away from Γ, VASP relaxed 21 defect structures with PBEsol, and then, with r²SCAN, the best at each charge that the defect held. A relaxation stops, often at its first step in the second functional, once it is predicted to gain under 4 meV more in the first or 8 meV in the second, and that gain is counted. One that runs out of steps may have up to 50 meV left. The size correction (after Kumagai and Oba) uses a static permittivity of 7.9 to 8.0 by axis.", "The remaining notes are on the crystal's structure and ground state.", "The gap in r²SCAN is typically 20 to 30% too narrow, by our tests."], "caution": "Some of these results are doubtful; see the notes after them.", "structure": {"cell": {"a": 5.459, "c": 10.907}, "sites": [["Mg", "2a", 0, 0, 0], ["Zn", "2b", 0, 0, 0.5], ["Zn", "4d", 0, 0.5, 0.25], ["S", "8i", 0.2423, 0.2423, 0.3718]], "relaxed_in": "r²SCAN", "starting_structure": "a calculated one from the Alexandria database"}, "values": {"host_band_gap_eV": 3.62, "stable_charges": null, "transition_levels": [{"charges": "+2/+1", "above_valence_band_eV": 1.89, "below_conduction_band_eV": 1.73}, {"charges": "+1/0", "above_valence_band_eV": 2.1, "below_conduction_band_eV": 1.51}, {"charges": "0/-1", "above_valence_band_eV": 3.07, "below_conduction_band_eV": 0.55}], "formation_energy_with_fermi_level_at_valence_band_top_eV": {"+2": -0.8, "+1": 1.09, "0": 3.19, "-1": 6.26, "-2": 10.07}, "formation_energy_with_fermi_level_in_mid_gap_eV": 2.81, "growth_for_these_energies": {"favours_the_defect": "most", "chemical_potentials_from_elements_at_0_K_eV": {"Zn": 0.0, "S": -1.96}, "in_equilibrium_with": ["the phases into which the crystal would decompose, in its place", "elemental Zn", "solid ZnS from the Materials Project"]}, "opposite_growth": {"chemical_potentials_from_elements_at_0_K_eV": {"Zn": -1.96, "S": 0.0}, "in_equilibrium_with": ["the phases into which the crystal would decompose, in its place", "elemental S", "solid ZnS from the Materials Project"], "adds_to_formation_energy_eV": 3.93}, "unpaired_electrons": {"+2": 0, "+1": 1, "0": 0, "-1": 1}, "capture_of_a_carrier": {"charge_before": 1, "captures": "hole", "zero_phonon_line_eV": 1.89, "relaxation_energy_eV": 0.77, "mean_phonon_energy_meV": 22, "huang_rhys_factor": 35.5, "classical_barrier_to_nonradiative_capture_eV": 0.41, "emission_peak_if_radiative_eV": 1.12, "emission_width_at_300_K_eV": 0.48}}, "ground_state": {"method": "r²SCAN", "program": "our DFT code", "energy_above_hull_meV_per_atom": 17, "magnetic_order": "none"}, "notes_on_the_results": {"notes": ["Aligned by the mean electrostatic potential, HSE06's valence-band top lies 0.46 eV below r²SCAN's, and its conduction-band bottom 0.16 eV above r²SCAN's, whose gap is 3.00 eV with the supercell's settings. Unless it is said below, a deep level stays put while those edges move, so its depth changes by that edge's shift.", "At a charge of −1, with one unpaired electron and 64% of the atoms' spin on three Zn, it has 3 Zn at 2.33 to 2.38 Å, 1 Mg at 2.67 Å and 1 S at 2.80 Å, where S had 3 Zn at 2.34 Å and 1 Mg at 2.43 Å, and lies 0.6 Å off the site, and one Zn atom has moved 0.9 Å off its site. At a charge of 0, it has 3 Zn at 2.33 to 2.50 Å, 1 S at 2.76 Å and 1 Mg at 2.80 Å, where S had 3 Zn at 2.34 Å and 1 Mg at 2.43 Å, and lies 0.6 Å off the site, and one Zn atom has moved 0.9 Å off its site. At a charge of +1, with one unpaired electron and 60% of the atoms' spin on three Zn, it has 3 Zn at 2.46 to 2.67 Å and 1 Mg at 2.88 Å, where S had 3 Zn at 2.34 Å and 1 Mg at 2.43 Å, and lies 0.6 Å off the site. At a charge of +2, it has 3 Zn at 2.67 Å and 3 S at 2.79 to 3.03 Å, where S had 3 Zn at 2.34 Å and 1 Mg at 2.43 Å (of which 1 Mg is now 3.52 Å away), and lies 1.1 Å off the site.", "At a charge of −2 it or the atoms near it can rearrange, but the best such structure that was found misses being stable by 0.20 eV where it comes nearest: it has 3 Zn at 2.28 to 2.35 Å and 1 Mg at 2.54 Å, where S had 3 Zn at 2.34 Å and 1 Mg at 2.43 Å, and lies 0.6 Å off the site, and one Zn atom has moved 0.8 Å off its site.", "These energies put the crystal 17 meV per atom above its competing phases of other formulas, which is within the functional's error, so it is taken as level with them, which narrows the chemical potentials' range or fixes them.", "At a charge of +1 the defect can capture a hole from the valence-band top, which frees 1.89 eV. The atoms then move, by 6.2 amu^½ Å in mass-weighted distance, and give 0.77 eV to phonons, so the emission peaks at 1.12 eV. Of that relaxation, 0.17 eV is the correction for the cell's size, mostly for the ions' polarisation beyond it. The motion and its forces are only those within the cell. By the forces that set off that motion, the phonons' mean energy is 22 meV, and so the Huang–Rhys factor is 36. That makes the band 0.30 eV wide at half its height in the cold, and 0.48 eV at 300 K. The two states' parabolas cross 0.41 eV up, which is the classical barrier to capture without light. Any error in HSE06's gap passes into these energies. Stiff modes rule the phonons' mean energy, so the Huang–Rhys factor is a lower bound. In our tests in GaN, this method's emission peaks were 0.15 to 0.9 eV too low.", "A separate search, for the crystal's doping limits, found this defect lower, with a formation energy at the valence-band top of −1.05 eV at a charge of +4. So which charges are stable isn't settled, nor is any level or energy that this undercuts.", "These numbers aren't settled, and are only for information. The charges that came out stable are +2, +1, 0 and −1.", "With the Fermi level at the valence-band top, the formation energy is 14.88 eV at a charge of −3 and 20.05 eV at −4. By these runs those charges are never stable, and in a larger cell the defect may not keep them.", "With the Fermi level less than 0.40 eV above the valence-band top its energy is below zero, so it would form until it had pushed the Fermi level back.", "The charge +1 is stable by only 0.11 eV, which is within this method's error, so it may not be stable at all. Only the nearest neighbours are listed, so longer bonds may be left out. HSE06 often makes so wide a gap too narrow, by a few tenths of an eV or, in the widest, by over 2 eV, so levels may lie further from one edge or both than is given, and one just inside the true gap may be missed. The edges' error also passes into the formation energies of charged states, and of those with a shallow or localised carrier."], "on_the_method": {"known_error": "This sort of defect wasn't checked systematically, but donors' levels deeper than 0.1 eV were 0.4 eV from measured ones on average, and anion vacancies' 0.6 eV; formation energies were 0.5 eV off for Schottky and Frenkel pairs, nearly all in halides, and a like calculation of neutral oxygen vacancies was 0.8 eV off."}}, "run_times": {"this_property": ["Our DFT code, r²SCAN single point (8 atoms, 75 k-points): 7 s on 4 vCPUs (AMD EPYC).", "Our DFT code, HSE06 single point (8 atoms, 75 k-points): 20 s on 16 vCPUs (AMD EPYC).", "Our DFT code, r²SCAN single point with band energies (8 atoms, 147 k-points, bands at 4 k-points): 10 s on 4 vCPUs (AMD EPYC).", "Our DFT code, r²SCAN DFPT Γ-point phonons, permittivity and Born charges with their ground state (8 atoms, 5×5×5 k-mesh, further k-points of its own for the field's response): 21 s on 16 vCPUs (AMD EPYC).", "pydefect, finite-size charge corrections, 26 runs: 2 to 3 s each on 4 vCPUs, summing to 58 s.", "Its runs, timed or not, include those on the perfect crystal, and any on an element, but not those behind its hull of competing phases."]}}